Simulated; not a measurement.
{"formula": "MgMnO2", "space_group": "R-3m", "property": "electronic permittivity and Born charges", "method": {"name": "HSE06 perturbation theory, with the ions held, on the structure from r²SCAN+U (U = 1.7 eV on Mn), in its magnetic order and averaged over that order's domains", "program": "dft", "known_error": "In our tests of HSE06 on 15 magnetic insulators, beside four in which it gave no value or didn't finish, the electronic permittivity was typically 6% from the measured one, and no crystal's mean error was much over 10%, except in two compounds of Eu, whose values were 20 and 51% too high."}, "notes": ["The indices and the reflectance, at normal incidence, hold well below the gap and above the vibrations, and the polarisability is by Clausius and Mossotti's relation. A single permittivity is a mean over directions, and the single index and the reflectance follow from the mean electronic permittivity. The principal indices are listed lowest first, and the birefringence is their spread.", "Tensors have x along a and y in the plane of a and b, and a Born tensor is that of the atom at its site's listed position, with a row for each direction of the field.", "The structure's stability wasn't tested in HSE06.", "The remaining notes are on the crystal's structure and ground state.", "In our tests on oxides of divalent Mn or Ni, the gap in r²SCAN with a U was mostly too narrow, by up to 1.8 eV.", "r²SCAN+U can choose the wrong magnetic order, or give one to a crystal that really has none."], "caution": "The crystal's structure or ground state is in some doubt; see the notes after the results.", "structure": {"cell": {"a": 3.049, "c": 15.12}, "sites": [["Mg", "3a", 0, 0, 0], ["Mn", "3b", 0, 0, 0.5], ["O", "6c", 0, 0, 0.2553]], "relaxed_in": "r²SCAN+U (U = 1.7 eV on Mn)", "starting_structure": "a calculated one from the Alexandria database"}, "values": {"electronic_permittivity": 3.72, "refractive_index": 1.93, "principal_refractive_indices": [1.92, 1.934, 1.934], "birefringence": 0.015, "reflectance_below_the_gap": 0.101, "electronic_polarisability_Å3_per_formula_unit": 4.61, "electronic_permittivity_tensor": [[3.74, 0, 0], [0, 3.74, 0], [0, 0, 3.68]], "born_charges_e": [{"site": "Mg", "mean": 2.15, "tensor": [[2.04, 0, 0], [0, 2.04, 0], [0, 0, 2.38]]}, {"site": "Mn", "mean": 2.27, "tensor": [[2.35, 0, 0], [0, 2.35, 0], [0, 0, 2.1]]}, {"site": "O", "mean": -2.21, "tensor": [[-2.2, 0, 0], [0, -2.2, 0], [0, 0, -2.24]]}]}, "ground_state": {"method": "r²SCAN+U", "program": "dft", "energy_above_hull_meV_per_atom": 18, "magnetic_order": "antiferromagnetic"}, "notes_on_the_results": {"notes": ["The remaining notes are on the crystal's structure and ground state.", "A non-collinear magnetic order, of which none was calculated, is likely to be lower.", "In its magnetic order, a distortion shifts atoms by up to 0.03 Å, which is averaged out in the structure that is given."]}, "run_times": {"this_property": ["HSE06 single point (16 atoms, 36 k-points, spin-polarised): 22 s on 16 vCPUs (AMD EPYC).", "HSE06 DFPT permittivity and Born charges with their ground state (16 atoms, 36 k-points, further k-points of its own for the field's response, spin-polarised): 4.8 min on 16 vCPUs (AMD EPYC).", "Together these used 83 vCPU-minutes."]}}